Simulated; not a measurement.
{"formula": "MnFePt3", "space_group": "C2/c", "property": "orbital make-up of the electronic states", "method": {"name": "r²SCAN, with Löwdin's projections of the states", "program": "our DFT code", "known_error": "In our tests on 61 crystals, our DFT code and VASP agreed within 0.05 eV on a centre and 1 point on a share nine times in ten, but another choice of orbitals often changes a share by 10 to 60% of itself, and typically moves a centre by 0.1 eV, or by 0.3 for an early metal's d and 0.7 for a metal's p."}, "notes": ["Our DFT code projects the states on free atoms' orbitals, made orthogonal by Löwdin's method, and our own script averages over energy, so counts and shares are approximate.", "A shell's centre is the mean energy of the middle 80% of its filled states, over all its element's atoms, and its marks are the means around their 10% and 90% points. Its count includes its share of the bonds, so a formally empty shell has one too.", "Energies are from the Fermi level, and states are counted down to −12 eV. A shell may have gaps between its marks, so its centre is a mean and needn't be a level. Weight in a distant band can pull a mark far out, and the centre too.", "Densities of states are of both spins, and are converged to about 5%, except beside narrow peaks and in dips. Those at the Fermi level are averaged over about 0.1 eV, so beside a steep edge they take in its tail.", "The rest of the states lies in shells that aren't named, such as most elements' outer s, or in no orbital, as between the atoms. Most metals' empty p shells aren't projected on, so their neighbours' counts and shares take in part of that weight.", "These states are calculated without spin–orbit coupling, which would split Pt 5d.", "The remaining notes are on the crystal's structure and ground state.", "r²SCAN puts the magnetic metals Cr, Fe and Co too low in energy beside many of their compounds, so one that has been made can seem unstable, most of all where that element is among its competing phases.", "r²SCAN can give a metal moments that are too large, or that the real one lacks, and can choose the wrong order."], "caution": "The crystal's structure or ground state is in some doubt; see the notes after the results.", "structure": {"cell": {"a": 4.575, "b": 14.431, "c": 4.577, "beta": 104.8}, "sites": [["Mn", "4e", 0, 0.149, 0.25], ["Fe", "4e", 0, 0.3542, 0.25], ["Pt", "4e", 0, 0.5565, 0.25], ["Pt", "4e", 0, 0.7497, 0.25], ["Pt", "4e", 0, 0.9422, 0.25]], "relaxed_in": "r²SCAN", "starting_structure": "a calculated one from the Alexandria database"}, "values": {"filled_shells": {"Mn 3d": {"electrons_per_atom": 5.5, "centre_eV": -3.15, "lower_mark_eV": -5.4, "upper_mark_eV": -1.2}, "Fe 3d": {"electrons_per_atom": 6.4, "centre_eV": -3.99, "lower_mark_eV": -5.9, "upper_mark_eV": -1.2}, "Pt 5d": {"electrons_per_atom": 9.1, "centre_eV": -3.58, "lower_mark_eV": -5.9, "upper_mark_eV": -1.2}}, "states_at_the_fermi_level_per_eV_per_atom": 0.52, "mean_states_per_eV_per_atom_in_ranges_from_the_fermi_level": {"−1.5 to 0 eV": 0.79, "−0.3 to 0 eV": 0.62, "0 to 0.3 eV": 0.51, "0 to 1.5 eV": 0.78}, "shares_at_the_fermi_level_percent": {"Pt 5d": 47, "Fe 3d": 26, "Mn 3d": 7, "the rest": 20}, "states_at_the_fermi_level_per_eV_per_atom_of_its_element": {"Mn 3d": 0.19, "Fe 3d": 0.68, "Pt 5d": 0.4}}, "ground_state": {"method": "r²SCAN", "program": "our DFT code", "energy_above_hull_meV_per_atom": 54, "magnetic_order": "antiferromagnetic"}, "notes_on_the_results": {"notes": ["Within 1.5 eV of the Fermi level the density of states, per eV and atom and averaged over about 0.1 eV, is highest (1.06) at +0.95 eV. Within 1.5 eV of the Fermi level it is lowest (0.45) at −0.40 eV.", "The remaining notes are on the crystal's structure and ground state.", "In its magnetic order, a distortion strains the crystal by up to 0.2% and shifts atoms by up to 0.02 Å, which is averaged out in the structure that is given."]}, "run_times": {"this_property": ["Our DFT code, r²SCAN single point with density of states (20 atoms, 175 k-points, 1,080-point k-mesh for the density of states, spin-polarised): 9.6 min on 16 vCPUs (Intel Xeon)."]}}